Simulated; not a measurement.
{"formula": "MgVO(PO4)", "space_group": "P-1", "property": "magnetic ordering temperature, exchange couplings and magnons", "method": {"name": "r²SCAN+U (U = 1 eV on V) fit to collinear orders' energies, with a classical Monte Carlo", "program": "The DFT code and UppASD 6.0.2", "known_error": "On oxides and fluorides with a U it was mostly too low, and came within a quarter of the measured ordering temperature for 7 of 9 in our first test but only 1 of 11 in a second, where it gave 0.1 to 2 times the measured one, and it was far too high for a ferromagnetic iodide."}, "notes": ["These values belong to the calculated collinear order, which may well not be the real one, and another order would have others.", "The couplings are from the energies of collinear orders, with the relaxed crystal held. 27 runs were made, in cells of up to 32 atoms. The k-meshes have 60 to 112 points.", "The Curie–Weiss temperature is much rougher than an ordering temperature, and can have the wrong sign where couplings compete.", "A coupling's neighbours are the number of such pairs that an atom of its first site has, on average.", "With the same couplings, quantum spins S would have mean-field and Curie–Weiss temperatures (S + 1)/S times as large as these classical ones.", "With a U the couplings and magnons may still be too strong. Classical spins order too low, which can hide that in the temperature.", "An element's sites are numbered as they come in the structure.", "The remaining notes are on the crystal's structure and ground state.", "In our tests on oxides, the gap in r²SCAN with a U missed measured ones by 0.5 eV on average, and was about as often too wide as too narrow.", "r²SCAN+U can choose the wrong magnetic order, or give one to a crystal that really has none."], "caution": "Some of these results are doubtful; see the notes after them.", "values": {"curie_temperature_K": null, "mean_field_temperature_K": 88, "curie_weiss_temperature_K": 88, "model_keeps_the_order": true, "magnon_bandwidth_meV": 47, "spin_wave_stiffness_meV_Å2": 5.7, "exchange_stiffness_pJ_per_m": 0.05, "mean_spins_with_what_they_induce_μB": {"V1": 2.0, "V2": 2.0}, "chief_couplings": [{"pair": "V1–V2", "distance_Å": 3.48, "neighbours": 2, "J_meV": 11.6}, {"pair": "V1–V2", "distance_Å": 5.37, "neighbours": 2, "J_meV": 0.06}, {"pair": "V1–V2", "distance_Å": 6.36, "neighbours": 2, "J_meV": 0.1}, {"pair": "V1–V1", "distance_Å": 5.23, "neighbours": 2, "J_meV": -0.07}, {"pair": "V1–V1", "distance_Å": 5.51, "neighbours": 2, "J_meV": -0.05}, {"pair": "V1–V1", "distance_Å": 6.97, "neighbours": 2, "J_meV": -0.43}, {"pair": "V2–V2", "distance_Å": 5.51, "neighbours": 2, "J_meV": 0.06}, {"pair": "V2–V2", "distance_Å": 6.97, "neighbours": 2, "J_meV": -0.35}]}, "structure": {"cell": {"a": 5.233, "b": 5.506, "c": 6.966, "alpha": 106.8, "beta": 107.02, "gamma": 97.64}, "sites": [["Mg", "2i", 0.2517, 0.6214, 0.2469], ["V", "1a", 0, 0, 0], ["V", "1b", 0, 0, 0.5], ["P", "2i", 0.3275, 0.6168, 0.7429], ["O", "2i", 0.1009, 0.9217, 0.2534], ["O", "2i", 0.1356, 0.6525, 0.8764], ["O", "2i", 0.242, 0.7294, 0.5633], ["O", "2i", 0.3259, 0.3239, 0.6506], ["O", "2i", 0.3678, 0.27, 0.1148]], "relaxed_in": "r²SCAN+U (U = 1 eV on V)", "starting_structure": "a calculated one from the Materials Project"}, "ground_state": {"method": "r²SCAN+U", "program": "dft", "energy_above_hull_meV_per_atom": 40, "magnetic_order": "ferromagnetic", "kind_of_order_is_decided_in_this_method": false}, "notes_on_the_results": {"notes": ["They are fitted to E = −Σ J e·e over pairs of unit vectors, so a positive J favours parallel spins. There are 16 couplings, out to 7.4 Å, which take in those of longer bonds. Of the couplings, 8 are too small to tell from none, and taken as none. The fit has no separate term for 2 bonds within that reach, the shortest at 7.08 Å, so their couplings are either missing or taken in by others. The fit misses the energies by 0.03 meV per spin, where those energies span 24 meV per spin.", "All of one atom's couplings add up to: V1 +22.4, V2 +22.9 meV.", "In the model this order is stable against every small turn, so no spiral, canting or other order lies lower.", "In a classical Monte Carlo (UppASD) it orders at 12 K, against 88 K in mean field. Its couplings of over a twentieth of the strongest join the spins only into chains. The Monte Carlo's figure then rests on what little holds the order together, and on the shape of the sample that was simulated, so it isn't given as a value. Whether and where the real crystal orders would also depend on quantum fluctuations and on the anisotropy, which is left out.", "The magnons are from linear spin-wave theory without anisotropy. Their stiffness is the geometric mean of three principal values that run from 0.37 to 120 meV Å².", "The remaining notes are on the crystal's structure and ground state.", "The magnetic order is undecided, since the lowest states are too close to rank with confidence."]}, "run_times": {"this_property": ["r²SCAN+U single point, 27 runs (spin-polarised): from 11 s (16 atoms, 112 k-points) to 34 s (32 atoms, 64 k-points) on 16 vCPUs (AMD EPYC), summing to 12 min.", "UppASD, classical Heisenberg Monte Carlo temperature scan with the model's ground state and spin waves (2 spins and 11 couplings per cell, supercells of some thousands of spins): 29 s on 16 vCPUs (AMD EPYC).", "Together these used 3.2 vCPU-hours."]}}